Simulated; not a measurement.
{"formula": "ZrMn6Ga2Sn4", "space_group": "P6/mmm", "property": "Bader charges", "method": {"name": "r²SCAN, with Bader's analysis of the density", "program": "our DFT code", "known_error": "In our tests on over 100 crystals, our DFT code's and VASP's mean charges of an element differed by 0.01 e in the median, and by about 0.3 e at most, in perchlorates, where our DFT code's match a calculation with all the electrons."}, "notes": ["Sites are numbered by element in the order of the structure's list, and are given only where an element's atoms differ by 0.05 e or more.", "A Bader charge is not an oxidation state: in a salt it's usually smaller, and in an alloy it also counts how the atoms share the space.", "Our own script averages the atoms' charges, and gives any maximum of the density on a bond between two like atoms of a non-metal or metalloid to those atoms.", "Electrons between the atoms, as in an electride, count as an atom's unless the density has a maximum there.", "The values leave out spin–orbit coupling.", "The remaining notes are on the crystal's structure and ground state.", "r²SCAN puts grey tin, the reference for Sn, about 0.1 eV per atom too far below white tin, the metal (against the real difference in Mehl et al., arXiv:2010.07168). So a metal's formation energy can be about 0.1 eV too high for each Sn atom, as our fit to measured intermetallics also finds, with a wide scatter. That changes its energy above the hull only where elemental Sn is a competing phase.", "r²SCAN can give a metal moments that are too large, or that the real one lacks, and can choose the wrong order.", "r²SCAN's large moments on Mn made several metals' volumes over 5% too large in our tests."], "caution": "The crystal's structure or ground state is in some doubt; see the notes after the results.", "structure": {"cell": {"a": 5.509, "c": 8.884}, "sites": [["Zr", "1a", 0, 0, 0], ["Mn", "6i", 0.5, 0, 0.2562], ["Ga", "2d", "1/3", "2/3", 0.5], ["Sn", "2c", "1/3", "2/3", 0], ["Sn", "2e", 0, 0, 0.3354]], "relaxed_in": "r²SCAN", "starting_structure": "a calculated one from the Materials Project"}, "values": {"mean_charges_e": {"Zr": 1.33, "Mn": 0.3, "Ga": -0.25, "Sn": -0.66}, "charges_of_unlike_sites_e": {"Sn1": -0.79, "Sn2": -0.53}, "mean_basin_volumes_Å3": {"Zr": 16.9, "Mn": 13.7, "Ga": 18.5, "Sn": 24.3}}, "ground_state": {"method": "r²SCAN", "program": "our DFT code", "energy_above_hull_meV_per_atom": 50, "magnetic_order": "antiferromagnetic"}, "notes_on_the_results": {"notes": ["The remaining notes are on the crystal's structure and ground state.", "Learned potentials relaxed some other structures of this formula and put them higher, and DFT didn't calculate them, so one may still be lower."]}, "run_times": {"this_property": ["Our DFT code, r²SCAN single point with Bader charges (26 atoms, 300 k-points, spin-polarised): 81 s on 16 vCPUs (AMD EPYC)."]}}